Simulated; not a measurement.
{"formula": "Ge(SeO3)2", "space_group": "P2_1/c", "property": "point defect", "of": {"defect": "Cl on O's site", "site": ["O", "4e", 0.2882, 0.7128, 0.5872]}, "method": {"name": "HSE06 supercell at one k-point, with the atoms held where r²SCAN left them after a search in PBEsol, and corrected for its size", "program": "VASP 6.6.1, with our DFT code for the band gap and the permittivities, and pydefect 0.10.1 for the correction", "known_error": "Twenty donors' levels were 0.13 eV from measured ones on average, but the eight deeper than 0.1 eV were 0.3 off and the worst 1.2."}, "notes": ["Only the nearest neighbours are listed, so longer bonds may be left out.", "The remaining notes are on the crystal's structure and ground state.", "The gap in r²SCAN is typically 20 to 30% too narrow, by our tests."], "caution": "Some of these results are doubtful; see the notes after them.", "values": {"host_band_gap_eV": 5.83, "stable_charges": [1, 0, -1], "transition_levels": [{"charges": "+1/0", "above_valence_band_eV": 2.85, "below_conduction_band_eV": 2.98}, {"charges": "0/-1", "above_valence_band_eV": 4.08, "below_conduction_band_eV": 1.75}]}, "structure": {"cell": {"a": 5.067, "b": 6.879, "c": 8.83, "beta": 124.1}, "sites": [["Ge", "2a", 0, 0, 0], ["Se", "4e", 0.3106, 0.1727, 0.7964], ["O", "4e", 0.1951, 0.0891, 0.242], ["O", "4e", 0.2882, 0.7128, 0.5872], ["O", "4e", 0.2839, 0.1604, 0.9828]], "relaxed_in": "r²SCAN", "starting_structure": "a calculated one from the Materials Project"}, "ground_state": {"method": "r²SCAN", "program": "our DFT code", "energy_above_hull_meV_per_atom": 0, "magnetic_order": "none"}, "notes_on_the_results": {"notes": ["Charges from +1 to −1 were calculated, in a supercell of 72 atoms whose images lie 10.1 Å apart. There, at one mean-value k-point, away from Γ, VASP relaxed 14 defect structures with PBEsol, and then, with r²SCAN, the best at each charge that the defect held. A relaxation stops, often at its first step in the second functional, once it is predicted to gain under 4 meV more in the first or 8 meV in the second, and that gain is counted. One that runs out of steps may have up to 50 meV left. The size correction (after Kumagai and Oba) uses a static permittivity of 6.4 to 8.9 by axis. Of three sites it is on the one that is lowest at a charge of +1, by 0.21 and 0.23 eV in PBEsol. Its other charges were started only there, and on another site its levels may differ.", "VASP then ran HSE06 on three of the defect's structures and on the perfect cell, with the atoms held. Those are the states that were stable in r²SCAN or might become so, and the hybrid hasn't tested any other charge. The valence-band top is the perfect cell's highest level, moved by r²SCAN's step from its k-point to the true top, and the gap of 5.8 eV is HSE06's by our DFT code.", "As the Fermi level rises through the gap, the defect's charge goes from +1 to 0, then −1. (+1/0) lies 2.85 eV above the valence-band top and 2.98 eV below the conduction-band bottom. (0/−1) lies 4.08 eV above the valence-band top and 1.75 eV below the conduction-band bottom.", "Counting from the valence-band top, the study from r²SCAN's energies, in the same gap, has (+1/0) at 2.81 eV; (0/−1) at 4.06 eV.", "At a charge of +1, it has 1 Se at 2.22 Å and 1 Ge at 2.52 Å, where O had 1 Se at 1.71 Å and 1 Ge at 1.90 Å, and lies 0.5 Å off the site. At a charge of 0, with one unpaired electron and 66% of the atoms' spin on one Se, it has 1 Ge at 2.24 Å, where O had 1 Se at 1.71 Å and 1 Ge at 1.90 Å (of which 1 Se is now 2.78 Å away), and lies 0.5 Å off the site, and one Se atom has moved 0.8 Å away from the defect's site. At a charge of −1, it has 1 Ge at 2.20 Å, where O had 1 Se at 1.71 Å and 1 Ge at 1.90 Å (of which 1 Se is now 3.05 Å away), and lies 0.5 Å off the site, and one Se atom has moved 1.1 Å away from the defect's site.", "HSE06 often makes so wide a gap too narrow, by a few tenths of an eV or, in the widest, by over 2 eV, so levels may lie further from one edge or both than is given, and one just inside the true gap may be missed."]}, "run_times": {"this_property": ["Our DFT code, r²SCAN single point (18 atoms, 40 k-points): 8 s on 4 vCPUs (AMD EPYC).", "Our DFT code, HSE06 single point with band energies (18 atoms, 24 k-points, bands at 5 k-points): 74 s on 16 vCPUs (AMD EPYC).", "Our DFT code, r²SCAN single point with band energies (18 atoms, 72 k-points, bands at 4 k-points): 12 s on 4 vCPUs (AMD EPYC).", "Our DFT code, r²SCAN DFPT Γ-point phonons, permittivity and Born charges with their ground state (18 atoms, 40 k-points, further k-points of its own for the field's response): 30 s on 16 vCPUs (AMD EPYC).", "pydefect, finite-size charge corrections, 15 runs: 2 to 4 s each on 4 vCPUs (AMD EPYC), summing to 45 s.", "Its runs, timed or not, include those on the perfect crystal, and the semilocal search for the defect's structures."]}}